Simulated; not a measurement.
{"formula": "V4NiPt5", "space_group": "P4/mmm", "property": "plasma frequency and Fermi velocity", "method": {"name": "r²SCAN", "program": "The DFT code and BoltzTraP2 26.3.1", "known_error": "In our tests on 28 metals, its plasma frequencies missed the measured ones by 13% in the median and were mostly too high, most of all in the magnets Fe and FeSn, at 1.7 and 2.6 times the measured."}, "notes": ["BoltzTraP2 interpolated the bands from 3582 irreducible k-points. The sums over the Fermi surface are at 300 K, without spin–orbit coupling. The plasma frequency is Drude's, unscreened. All electrons are taken to have one mean free path λ, which isn't calculated. Correlations that make electrons heavier are left out.", "These are the figures of the magnetic order that is given, and can change much with that order.", "The remaining notes are on the crystal's structure and ground state.", "r²SCAN can give a metal moments that are too large, or that the real one lacks, and can choose the wrong order."], "structure": {"cell": {"a": 2.704, "c": 19.044}, "sites": [["V", "2g", 0, 0, 0.195], ["V", "2g", 0, 0, 0.3982], ["Ni", "1a", 0, 0, 0], ["Pt", "1d", 0.5, 0.5, 0.5], ["Pt", "2h", 0.5, 0.5, 0.0969], ["Pt", "2h", 0.5, 0.5, 0.2966]], "relaxed_in": "r²SCAN", "starting_structure": "a calculated one from the Alexandria database"}, "values": {"plasma_frequency_eV": 4.01, "rms_fermi_velocity_1e5_m_per_s": 3.45, "resistivity_times_mean_free_path_1e-16_ohm_m2": 11.6, "lowest_plasma_frequency_eV": 2.84, "highest_plasma_frequency_eV": 4.48, "resistivity_times_mean_free_path_along_best_axis_1e-16_ohm_m2": 9.33, "resistivity_times_mean_free_path_along_worst_axis_1e-16_ohm_m2": 22.5, "spin_polarisation_of_current_percent": 6}, "ground_state": {"method": "r²SCAN", "program": "dft", "energy_above_hull_meV_per_atom": 65, "magnetic_order": "ferrimagnetic"}, "notes_on_the_results": {"notes": ["The plasma frequency is 4.48 eV in the ab plane and 2.84 along c, with a root mean square of 4.01.", "The resistivity times λ is 9.33 × 10⁻¹⁶ Ω m² in the ab plane and 22.5 along c, with a harmonic mean of 11.6.", "The mean plasma frequency is 2.91 eV for the majority spin and 2.75 eV for the minority spin, which add in squares. In these sums the two spins have 0.33 and 0.38 states per eV and atom, with root-mean-square velocities of 3.67 and 3.24 × 10⁵ m/s. With one relaxation time, the current's spin polarisation is 6%, in favour of the majority spin."]}, "run_times": {"this_property": ["r²SCAN single point with band energies, 32 runs (20 atoms, 324 k-points, spin-polarised): from 35 s (bands at 40 k-points) to 1.9 min (bands at 299 k-points) on 16 vCPUs (AMD EPYC), summing to 43 min.", "BoltzTraP2, band interpolation and Boltzmann transport, 5 runs (20 atoms): from 6 s (38 bands, 210 irreducible k-points) to 29 s (39 bands, 1,300 irreducible k-points) on 4 vCPUs (AMD EPYC), summing to 63 s.", "BoltzTraP2, band interpolation and Boltzmann transport (20 atoms, 39 bands, 3,582 irreducible k-points): 89 s on 32 vCPUs (AMD EPYC).", "Together these used 12 vCPU-hours."]}}